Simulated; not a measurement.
{"material": "amorphous SiO₂/largely crystalline HfO₂ with an oxide layer of Ca, at 3.6×10¹⁴ cations/cm²", "family": "thinner and thicker dipole layers between amorphous silica and largely crystalline hafnia", "design": {"dopant": "Ca", "codopant": null, "share": 50, "cations": 4}, "added_cations_1e14_per_cm2": {"Ca": 3.63}, "method": "Learned potentials made this structure. NEP89 quenched the two films, and PET-MAD relaxed them, and then, with every mass set to 25 u, melted the middle of the stack at 5000 K, held it at 3200 K for 4.5 ps, cooled it to 1400 K in 9 ps and then to 100 K, and relaxed it. r²SCAN at 500 eV (PAW, Γ point, dipole correction) then relaxed it for up to 12 steps, towards 0.12 eV/Å. Atoms tagged 0 stayed where the potentials put them, and those tagged 2 moved as one body. The undoped stacks' and crystalline oxides' values were calculated beforehand in the DFT code, with the same PAW files. A threshold shift is the vacuum step of a blank, which is the same stack with a layer of HfO₂, less this stack's. The blank's layer has as many cations as this one. What HSE06 adds to the blank is taken from a blank with eight. No cell was tested for whether bonds still join the silica to the hafnia.", "check_against_measurements": "At this dose the method failed its check. With La, Al and Y, mean shifts from the blank were 0.165 V off, where predicting no shift gives 0.166, though the three came out in the measured order. From the stack with no layer, which wasn't the check's zero, they were 0.05 V off. The measured values were interpolated or scaled from other doses, and the other elements and quantities are unchecked at this one. No measured shift was compared for Ca.", "limits": "There is no silicon channel, gate metal or fixed charge, and the layer was put at the interface by hand. The potentials have no explicit long-range electrostatics. PET-MAD's energies favour large dipoles more than r²SCAN's do, so it probably exaggerates differences between layers. The slab's free faces can set its gap. The melt's height is fixed by an assumed volume for each oxide, which the added thickness mostly repeats.", "note": "This is one small glass. Its step scatters from glass to glass by 0.6 to 1.2 V, depending on the layer, so only the mean of many is a prediction. A state's shares are as the DFT code divides it among the atoms, and another division would give other shares.", "zero_of_the_shifts": "The blank only adds HfO₂ to HfO₂, which should shift nothing, yet its vacuum step lies 0.21 ± 0.05 V from that of the stack with no layer, for an unknown cause. So the zero of these shifts is unsure by about that much, and those from the blank were mostly more negative than the measured ones.", "threshold_shift_of_all_cells_V": {"mean": -0.455, "standard_error": 0.08, "cells": 128, "mean_from_the_stack_with_no_layer": -0.241}, "r2SCAN": {"vacuum_step_hafnia_less_silica_eV": -2.486, "slab_gap_eV": 3.446, "highest_filled_state_shares": {"O": 0.93, "Si": 0.04, "Hf": 0.0, "Ca": 0.03}, "lowest_empty_state_shares": {"O": 0.39, "Si": 0.0, "Hf": 0.61, "Ca": 0.0}, "threshold_shift_V": 0.239, "largest_force_left_eV_per_angstrom": 0.092, "dopants": {"Ca": {"effective_coordination_number": 5.14, "oxygen_bond_angstrom": 2.378, "share_of_its_oxygens_on_Si": 0.5, "share_of_its_oxygens_on_Hf": 0.7}}, "Si_O_Si_bridges": 42, "oxygens_on_one_Si": 12, "O_O_bonds": 0}, "structure_from_the_learned_potentials": {"cell_angstrom": [10.5, 10.5, 28.0], "elements": "O O O O Si Si O Si Si Si Si O O Si O O O O Si O O O Si O O O Si Si O Si Si Si Si O O O O Si O O O Si O Si O O O O Si O O O O O O Si Si O Si O O O O O Si O O O O Si O O Hf O O O O O O O O O O O O O O Hf O Hf O Hf O O Hf O O O O O Hf Hf O Hf O O O O O Hf O Hf Hf Hf O Hf O Hf O Hf O O O O O O Hf Hf Hf O Hf O O O Hf Hf Hf O O O O Hf Hf O Ca O O O O Ca Ca Ca", "tags": "11100110101111110100100100100100010101110111101110000011010011101010010111211112112221122211221212112121222222211222121212121112221211212112111211111111", "positions_angstrom": [[1.251, 2.642, 10.325], [1.167, 3.822, 14.228], [3.368, 5.03, 13.301], [1.158, 9.436, 7.56], [10.282, 9.322, 8.367], [4.092, 6.432, 12.871], [9.486, 9.839, 12.282], [3.871, 9.848, 6.875], [1.811, 1.666, 11.553], [7.702, 5.45, 6.826], [3.816, 0.223, 9.789], [4.31, 6.639, 11.286], [1.39, 4.838, 11.63], [8.121, 7.929, 14.553], [1.355, 6.618, 14.782], [8.748, 0.913, 14.481], [6.388, 6.367, 6.627], [0.9, 1.042, 12.726], [8.786, 3.986, 9.219], [4.925, 8.612, 6.705], [10.254, 4.597, 9.502], [4.45, 1.598, 9.196], [5.206, 7.167, 7.388], [6.83, 1.398, 10.784], [5.641, 7.363, 8.953], [8.546, 9.056, 5.787], [1.669, 7.924, 13.848], [4.771, 2.083, 7.683], [7.656, 3.997, 6.092], [1.213, 4.269, 10.092], [1.164, 9.407, 5.949], [3.706, 4.853, 8.283], [9.131, 0.048, 6.19], [4.91, 4.938, 9.401], [3.899, 6.18, 7.347], [8.074, 3.632, 10.583], [9.299, 10.493, 7.819], [6.954, 2.896, 11.477], [7.166, 9.148, 10.949], [5.34, 6.423, 13.865], [9.624, 7.906, 7.906], [10.231, 8.73, 11.41], [3.356, 7.929, 16.619], [7.34, 1.373, 13.895], [9.236, 7.482, 11.08], [0.422, 7.996, 5.54], [2.524, 0.48, 10.714], [6.858, 6.408, 10.934], [5.443, 6.281, 10.162], [3.931, 3.467, 7.451], [6.352, 2.299, 7.551], [4.395, 0.877, 6.64], [0.125, 0.099, 5.483], [2.744, 9.601, 5.69], [9.619, 8.5, 14.624], [6.362, 10.479, 11.402], [9.46, 7.758, 6.27], [2.779, 2.7, 12.386], [7.792, 2.586, 6.897], [8.871, 6.288, 6.05], [5.684, 3.736, 11.877], [7.695, 2.65, 12.946], [7.982, 6.393, 15.194], [8.246, 1.367, 5.907], [7.681, 7.693, 11.473], [8.867, 2.793, 8.108], [0.927, 8.163, 12.411], [2.251, 5.004, 8.982], [7.91, 5.144, 8.432], [2.088, 4.079, 12.93], [3.472, 9.816, 8.462], [0.145, 9.319, 9.947], [4.172, 0.859, 18.4], [8.669, 5.998, 18.796], [1.467, 9.56, 22.514], [8.434, 9.582, 18.903], [7.11, 9.085, 15.176], [3.116, 6.13, 18.69], [5.57, 2.368, 18.111], [6.709, 6.062, 22.517], [0.446, 9.75, 18.579], [3.188, 2.634, 18.86], [1.781, 7.81, 20.697], [9.524, 9.565, 22.464], [9.521, 6.069, 22.472], [3.241, 7.748, 13.396], [3.305, 4.46, 16.642], [5.562, 0.812, 22.086], [4.311, 4.319, 20.504], [8.153, 6.065, 20.995], [3.096, 9.494, 18.815], [9.843, 7.998, 18.514], [4.311, 0.812, 20.499], [7.037, 4.314, 20.701], [7.244, 6.056, 17.173], [7.036, 0.813, 20.701], [6.029, 4.433, 16.675], [4.267, 6.072, 22.462], [0.332, 0.467, 16.357], [5.961, 7.662, 16.91], [5.565, 4.314, 22.089], [7.23, 9.437, 17.173], [7.035, 7.814, 20.704], [4.5, 4.297, 18.251], [1.784, 0.812, 20.697], [9.564, 0.813, 20.511], [9.523, 2.563, 22.466], [6.71, 9.564, 22.517], [1.782, 4.316, 20.692], [2.899, 9.561, 20.981], [4.268, 9.564, 22.454], [9.747, 0.847, 18.234], [1.78, 9.581, 16.954], [0.319, 0.812, 22.092], [9.563, 4.316, 20.512], [5.561, 7.813, 22.09], [0.575, 4.949, 17.061], [0.319, 4.312, 22.093], [8.488, 7.855, 17.126], [0.317, 7.81, 22.095], [8.053, 0.796, 17.028], [1.466, 6.058, 22.515], [1.629, 9.284, 14.773], [1.466, 2.565, 22.508], [5.697, 5.982, 18.659], [3.081, 0.669, 16.749], [7.156, 2.66, 16.955], [2.902, 6.063, 20.984], [8.151, 9.564, 20.993], [4.269, 2.564, 22.453], [9.777, 4.14, 18.398], [6.71, 2.563, 22.513], [5.548, 9.8, 18.174], [0.91, 7.633, 17.382], [8.153, 2.563, 20.992], [2.155, 6.147, 16.695], [2.9, 2.565, 20.979], [8.358, 2.617, 18.817], [0.388, 2.486, 18.236], [9.564, 7.81, 20.511], [8.561, 4.184, 16.742], [4.504, 7.778, 18.356], [10.333, 10.385, 14.014], [4.311, 7.812, 20.501], [1.774, 2.638, 16.388], [6.435, 0.272, 13.042], [4.871, 10.125, 10.866], [6.467, 2.065, 15.115], [7.554, 7.721, 13.064], [5.623, 4.17, 14.035], [9.99, 5.166, 14.953], [4.956, 8.358, 14.896]]}, "structure_after_r2SCAN": {"cell_angstrom": [10.5, 10.5, 28.0], "elements": "O O O O Si Si O Si Si Si Si O O Si O O O O Si O O O Si O O O Si Si O Si Si Si Si O O O O Si O O O Si O Si O O O O Si O O O O O O Si Si O Si O O O O O Si O O O O Si O O Hf O O O O O O O O O O O O O O Hf O Hf O Hf O O Hf O O O O O Hf Hf O Hf O O O O O Hf O Hf Hf Hf O Hf O Hf O Hf O O O O O O Hf Hf Hf O Hf O O O Hf Hf Hf O O O O Hf Hf O Ca O O O O Ca Ca Ca", "tags": "11100110101111110100100100100100010101110111101110000011010011101010010111211112112221122211221212112121222222211222121212121112221211212112111211111111", "positions_angstrom": [[1.301, 2.636, 10.26], [1.233, 3.817, 14.152], [3.408, 5.028, 13.227], [1.158, 9.436, 7.56], [10.282, 9.322, 8.367], [4.161, 6.408, 12.798], [9.517, 9.849, 12.203], [3.871, 9.848, 6.875], [1.859, 1.674, 11.483], [7.702, 5.45, 6.826], [3.847, 0.207, 9.769], [4.37, 6.606, 11.225], [1.4, 4.826, 11.589], [8.207, 7.966, 14.363], [1.45, 6.638, 14.59], [8.802, 0.924, 14.348], [6.388, 6.367, 6.627], [0.917, 1.094, 12.651], [8.786, 3.986, 9.219], [4.925, 8.612, 6.705], [10.253, 4.588, 9.499], [4.45, 1.598, 9.196], [5.206, 7.167, 7.388], [6.887, 1.377, 10.676], [5.641, 7.363, 8.953], [8.546, 9.056, 5.787], [1.774, 7.954, 13.686], [4.771, 2.083, 7.683], [7.656, 3.997, 6.092], [1.219, 4.261, 10.05], [1.164, 9.407, 5.949], [3.706, 4.853, 8.283], [9.131, 0.048, 6.19], [4.942, 4.91, 9.363], [3.899, 6.18, 7.347], [8.087, 3.646, 10.588], [9.299, 10.493, 7.819], [6.94, 2.861, 11.395], [7.26, 9.137, 10.747], [5.397, 6.381, 13.799], [9.624, 7.906, 7.906], [10.269, 8.731, 11.353], [3.482, 7.968, 16.378], [7.365, 1.312, 13.783], [9.299, 7.453, 11.066], [0.422, 7.996, 5.54], [2.574, 0.455, 10.722], [6.926, 6.371, 10.862], [5.498, 6.24, 10.112], [3.931, 3.467, 7.451], [6.352, 2.299, 7.551], [4.395, 0.877, 6.64], [0.125, 0.099, 5.483], [2.744, 9.601, 5.69], [9.728, 8.461, 14.426], [6.44, 10.441, 11.263], [9.46, 7.758, 6.27], [2.838, 2.699, 12.318], [7.792, 2.586, 6.897], [8.871, 6.288, 6.05], [5.643, 3.667, 11.772], [7.65, 2.628, 12.877], [8.052, 6.431, 14.981], [8.246, 1.367, 5.907], [7.724, 7.691, 11.343], [8.867, 2.793, 8.108], [1.026, 8.188, 12.27], [2.251, 5.004, 8.982], [7.91, 5.144, 8.432], [2.141, 4.072, 12.851], [3.472, 9.816, 8.462], [0.18, 9.34, 9.92], [4.289, 0.904, 18.15], [8.774, 6.034, 18.553], [1.593, 9.603, 22.26], [8.563, 9.604, 18.674], [7.254, 9.155, 15.011], [3.234, 6.163, 18.446], [5.685, 2.406, 17.904], [6.836, 6.105, 22.263], [0.558, 9.78, 18.344], [3.292, 2.677, 18.606], [1.908, 7.852, 20.443], [9.651, 9.608, 22.21], [9.647, 6.112, 22.217], [3.345, 7.765, 13.262], [3.431, 4.488, 16.392], [5.688, 0.855, 21.831], [4.438, 4.362, 20.25], [8.28, 6.108, 20.741], [3.203, 9.536, 18.572], [9.964, 8.02, 18.264], [4.438, 0.855, 20.245], [7.163, 4.357, 20.447], [7.342, 6.087, 16.935], [7.162, 0.856, 20.447], [6.142, 4.446, 16.445], [4.394, 6.115, 22.208], [0.429, 0.491, 16.136], [6.08, 7.714, 16.688], [5.692, 4.356, 21.834], [7.344, 9.478, 16.985], [7.162, 7.857, 20.449], [4.614, 4.329, 18.004], [1.911, 0.855, 20.443], [9.69, 0.856, 20.257], [9.65, 2.606, 22.212], [6.836, 9.607, 22.263], [1.908, 4.359, 20.437], [3.026, 9.604, 20.727], [4.395, 9.608, 22.2], [9.871, 0.879, 17.995], [1.908, 9.608, 16.743], [0.445, 0.854, 21.838], [9.689, 4.359, 20.258], [5.687, 7.856, 21.835], [0.684, 5.02, 16.857], [0.446, 4.355, 21.838], [8.603, 7.891, 16.893], [0.443, 7.854, 21.841], [8.166, 0.824, 16.845], [1.592, 6.101, 22.261], [1.726, 9.309, 14.602], [1.592, 2.608, 22.254], [5.807, 6.019, 18.411], [3.198, 0.701, 16.507], [7.27, 2.678, 16.747], [3.028, 6.106, 20.73], [8.278, 9.607, 20.739], [4.395, 2.607, 22.199], [9.88, 4.182, 18.144], [6.836, 2.606, 22.258], [5.648, 9.838, 17.961], [1.054, 7.668, 17.172], [8.28, 2.606, 20.737], [2.276, 6.173, 16.464], [3.027, 2.608, 20.725], [8.463, 2.67, 18.585], [0.485, 2.529, 17.984], [9.69, 7.853, 20.257], [8.674, 4.206, 16.49], [4.614, 7.824, 18.103], [10.401, 10.408, 13.907], [4.437, 7.855, 20.247], [1.881, 2.664, 16.169], [6.504, 0.198, 12.91], [4.932, 10.08, 10.798], [6.462, 1.945, 15.012], [7.499, 7.826, 12.924], [5.601, 4.094, 13.931], [10.066, 5.233, 14.73], [5.114, 8.434, 14.645]]}, "run_times": ["melt and quench of 2 cells with the learned potential PET-MAD, 64 runs (152 atoms): 1,801 to 5,402 s each on 4 vCPUs (AMD EPYC, Intel Xeon).", "r²SCAN relaxation, 128 runs (152 atoms): 85 to 883 s each on 16 vCPUs (AMD EPYC, Intel Xeon).", "HSE06 single point, 4 runs (152 atoms): 352 to 643 s each on 16 vCPUs (AMD EPYC, Intel Xeon)."]}